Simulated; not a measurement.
{"formula": "Cu2GaAlS4", "space_group": "I-42m", "property": "orbital make-up of the electronic states", "method": {"name": "r²SCAN, with Löwdin's projections of the states", "program": "our DFT code", "known_error": "In our tests on 61 crystals, our DFT code and VASP agreed within 0.05 eV on a centre and 1 point on a share nine times in ten, but another choice of orbitals often changes a share by 10 to 60% of itself, and typically moves a centre by 0.1 eV, or by 0.3 for an early metal's d and 0.7 for a metal's p."}, "notes": ["Our DFT code projects the states on free atoms' orbitals, made orthogonal by Löwdin's method, and our own script averages over energy, so counts and shares are approximate.", "A shell's centre is the mean energy of the middle 80% of its filled states, over all its element's atoms, and its marks are the means around their 10% and 90% points. Its count includes its share of the bonds, so a formally empty shell has one too.", "The shares of the highest filled and the lowest empty state are means over any states that are degenerate with them. Those within 0.3 eV can differ, since a flatter band nearby can outweigh that state.", "The remaining notes are on the crystal's structure and ground state.", "r²SCAN puts Cu's and Ag's filled d levels too high, so such a compound's gap is typically 0.6 to 1.1 eV too narrow, and can close."], "caution": "Some of these results are doubtful; see the notes after them.", "structure": {"cell": {"a": 5.249, "c": 10.704}, "sites": [["Cu", "4d", 0, 0.5, 0.25], ["Ga", "2a", 0, 0, 0], ["Al", "2b", 0, 0, 0.5], ["S", "8i", 0.2478, 0.2478, 0.3749]], "relaxed_in": "r²SCAN", "starting_structure": "a calculated one from the Alexandria database"}, "values": {"filled_shells": {"Cu 3d": {"electrons_per_atom": 9.8, "centre_eV": -1.83, "lower_mark_eV": -4.0, "upper_mark_eV": -0.7}, "Ga 4s": {"electrons_per_atom": 1.0, "centre_eV": -8.66, "lower_mark_eV": -14.8, "upper_mark_eV": -4.3}, "Ga 4p": {"electrons_per_atom": 1.7, "centre_eV": null, "lower_mark_eV": null, "upper_mark_eV": -2.6}, "Al 3p": {"electrons_per_atom": 1.6, "centre_eV": null, "lower_mark_eV": null, "upper_mark_eV": -2.5}, "S 3p": {"electrons_per_atom": 4.8, "centre_eV": -4.4, "lower_mark_eV": -6.7, "upper_mark_eV": -1.4}}, "shares_within_0.3_eV_of_the_valence_band_top_percent": {"Cu 3d": 53, "S 3p": 43, "Al 3p": 1, "Ga 4p": 1, "the rest": 2}, "shares_within_0.3_eV_of_the_conduction_band_bottom_percent": {"Ga 4s": 28, "S 3p": 19, "Cu 3d": 3, "the rest": 49}, "shares_of_the_highest_filled_state_percent": {"Cu 3d": 51, "S 3p": 47, "the rest": 2}, "shares_of_the_lowest_empty_state_percent": {"Ga 4s": 27, "S 3p": 14, "Cu 3d": 2, "the rest": 57}}, "ground_state": {"method": "r²SCAN", "program": "our DFT code", "energy_above_hull_meV_per_atom": 13, "magnetic_order": "none"}, "notes_on_the_results": {"notes": ["Part of Ga 4p lies far down, among the s bands, which pull its lower mark down to −14.2 eV, and can pull its centre too, which comes out at −7.35 eV, so neither is given as a value.", "Part of Al 3p lies far down, among the s bands, which pull its lower mark down to −14.4 eV, and can pull its centre too, which comes out at −7.71 eV, so neither is given as a value.", "Energies are from the valence-band top, and states are counted down to −12 eV, or −17 for Ga 4s, Ga 4p, Al 3p and S 3p. A shell may have gaps between its marks, so its centre is a mean and needn't be a level. Weight in a distant band can pull a mark far out, and the centre too.", "The rest of the states lies in shells that aren't named, such as most elements' outer s, or in no orbital, as between the atoms. At the conduction-band bottom it is so large that the named shells are a poor description. Most metals' empty p shells aren't projected on, so their neighbours' counts and shares take in part of that weight.", "The remaining notes are on the crystal's structure and ground state.", "Another structure of this formula, one from the Materials Project in space group I-4, lies 11 meV per atom below the crystal."]}, "run_times": {"this_property": ["Our DFT code, r²SCAN single point with density of states (8 atoms, 6×6×6 k-mesh, 12×12×12 k-mesh for the density of states): 12 s on 16 vCPUs (AMD EPYC)."]}}